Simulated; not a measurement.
{"step": "Rh(hfac)(CO)2* → Rh(CO)2* + hfac*", "covered_by": "Si*, 8 in the cell, or 4.5 a nm²", "abbreviations": {"hfac": "hexafluoroacetylacetonate, C5HO2F6"}, "face": "Rh(211)", "about": "Part of a network of reactions for the thermal atomic layer deposition of Rh on itself. The slab was cut from the crystal at rev-vdW-DF2's lattice (a = 3.811 Å), and is 8.4 Å thick, with its lowest 50% of atoms held. It has (111) terraces three atoms wide, between (100) steps. In rev-vdW-DF2's tests of this slab with Cl, CO and an adatom, a finer k-mesh than the energies' moved an energy of adsorption by up to 0.02 eV (1.3%), a wider cell (where the site was the same) by 0.006 eV (0.4%), and more held layers by 0.03 eV (1.7%), where the percentages are of those energies' mean size. The clean slab has no moment in rev-vdW-DF2, but r²SCAN+rVV10 has a magnetic state that is 2 meV an atom lower, which isn't used.", "method": "Plane-wave PAW DFT in our DFT code. rev-vdW-DF2 made the structures and vibrations, from starts that learned potentials proposed, and r²SCAN+rVV10, optB88-vdW and RPBE are single points on those structures. optB88-vdW is close kin to rev-vdW-DF2, so their agreement shows little. RPBE has no dispersion, so it binds large fragments too weakly, to the slab and to each other. A star marks what is adsorbed. Energies are electronic, with no zero-point energy unless they say so. PET-MAD ran with D3 dispersion. The slab is Rh120, with its lowest 60 atoms held, in a cell of 1.78 nm² by 25 Å, with a dipole correction. Its k-mesh is 2×2 shifted for structures and 2×2 shifted for energies, which are extrapolated from a Gaussian smearing of 0.2 eV. Each energy had a search for lower electronic states. rev-vdW-DF2's also tested for a magnet, and the other methods have spin only where it found one. In a bond or a structure the slab's atoms are marked (s) and the layer's (l), and z is from the slab's highest atom under the layer alone. Atoms count as bonded within 1.22 times the sum of their covalent radii plus 0.1 Å, and hollows of different stacking aren't told apart. Wavenumbers are with the slab held still, so by the reduced mass the stretch of a bond to one of its atoms is too low, by up to about half where that atom is much the lighter. The layer is held still too, so the stretch of a heavy atom's bond to one of its light atoms can be several times too low. The layer serves as the surface. Its atoms stay near their places in the lowest arrangement found in which all touch the slab, and none of the slab's moves by over about 1.8 Å. Each energy is taken against that layer alone. Whatever the equation names is added to the whole layer. Whether such a layer would form, or last at a process's temperature, isn't tested here. Each reactant and product is at its lowest found, in a cell of its own with the whole layer.", "the_layer_alone_in_rev-vdW-DF2": {"copies_by_their_bonds": {"Si to 5 Rh": 8}, "contacts_of_bonding_length_between_copies": {"Si–Si": 6}}, "search": "The learned potential PET-MAD began 32 scans, and refined the lowest. DFT tried 2 of its lowest paths, and a lower one may exist. Moves between sites are taken to be faster than the step.", "known_errors": ["Against 15 barriers of small molecules on Ru, Rh, Ir and NiAl, derived from measurements (three are those of functionals that match molecular beams, one of them RPBE), the mean absolute error was 0.41 eV (46% of the mean size) in rev-vdW-DF2, 0.50 (55%) in r²SCAN+rVV10, 0.35 (39%) in optB88-vdW and 0.16 (18%) in RPBE. On average rev-vdW-DF2 put the 7 from the gas 0.56 eV (77%) too low, the 5 splittings on the surface 0.29 eV (31%) too low and the 3 recombinations 0.28 eV (22%) too high. In rev-vdW-DF2, 29 differences between them of over 0.2 eV (0.87 on average) were 58% off, and 86% had the right sign. So rev-vdW-DF2 missed our pass mark (0.2 eV and 25%, with differences under 50% off and 85% right in sign). RPBE met it. Trends between faces are barely tested. No measured case had a halogen, a precursor or a large ligand, or was on Mo or a silicide.", "In all 26 whole reactions that were checked against tabulated enthalpies (of metal halides, carbonyls and RuO₄), all four methods put the way from the gaseous precursor to the film too far uphill, by a mean 1.6 to 1.9 eV a molecule (47% to 57% of the mean size). Their spread doesn't show this error, and how it's shared among the steps is unknown.", "That check is of clean faces. Among spectators only two values were checked, water's binding among O on Ru and CO's barrier to burning among O on Rh (with 0.44 of a layer, against the measured 0.5), and the mean absolute error was 0.18 eV (20% of the mean size) in rev-vdW-DF2, 0.33 (37%) in r²SCAN+rVV10, 0.18 (21%) in optB88-vdW and 0.27 (30%) in RPBE. These are too few for a pass.", "A lower arrangement may exist. A fragment that is no step's reactant has seldom had such a start.", "Of 161 random states and tops on covered faces, a search twice as long from another seed found one lower by over 0.1 eV for 29 (18%), by 1.12 eV at most, and only a higher one for 25. It found one for 1 of the 2 that had none.", "In 14 random cases with no spin in the narrower cells, VASP's r²SCAN+rVV10 gave the saddles' heights over their two ends within 0.008 eV of this program's on average (1.0% of their mean size), and 0.04 eV at worst."], "outcome": "The top is a saddle that was converged on DFT's forces, with a negative curvature along its mode. DFT relaxations from its two sides gave the structures before and after it. Those could stop at 0.05 eV/Å, so either may be a shelf and no true minimum. It's the highest point of a path of several stages, not all of which DFT followed. The Rh–O distance is already 2.43 Å in the minimum before this saddle, which is past what counts as a bond. DFT also followed that first stretch, and its top lies 0.22 eV lower in rev-vdW-DF2.", "top_above_the_reactants_eV": {"covered": {"rev-vdW-DF2": 0.47, "r²SCAN+rVV10": 0.54, "optB88-vdW": 0.46, "RPBE": 0.32, "range": "0.22 eV, 49% of their mean size (0.08 eV without RPBE)"}, "clean": {"rev-vdW-DF2": 0.55, "r²SCAN+rVV10": 0.56, "optB88-vdW": 0.59, "RPBE": 0.53}}, "top_above_the_free_molecule_eV": {"covered": {"rev-vdW-DF2": -2.93, "r²SCAN+rVV10": -3.79, "optB88-vdW": -2.87, "RPBE": -0.09, "range": "3.70 eV, 153% of their mean size (0.92 eV without RPBE)", "signs": "agree"}, "clean": {"rev-vdW-DF2": -3.49, "r²SCAN+rVV10": -4.24, "optB88-vdW": -3.49, "RPBE": -0.97}}, "rise_of_the_top_from_the_clean_face_eV": {"rev-vdW-DF2": 0.56, "r²SCAN+rVV10": 0.44, "optB88-vdW": 0.62, "RPBE": 0.88, "range": "0.44 eV, 70% of their mean size (0.18 eV without RPBE)", "signs": "agree"}, "rates": {"about": "By transition-state theory, at kT/h over the highest in free energy of the top and the two sides, with no tunnelling, diffusion or count of equivalent paths. Where two fragments meet, a constant is per site, and is to be multiplied by both coverages. The adsorbate's atoms vibrate harmonically on a rigid slab, with imaginary modes and those under 50 cm⁻¹ raised to that, which understates the entropy of what is loosely bound. They leave out the layer's own vibrations and the entropy of its arrangements. The products apart have no energy here, so no rise to them is counted.", "°C": [200, 300, 400], "forward": {"rev-vdW-DF2_zero_point_change_to_the_top_eV": -0.04, "rev-vdW-DF2_prefactor_over_the_top_at_300_°C_per_s": "4.5e+12", "log10_rate_constant_per_s": {"rev-vdW-DF2": [8.1, 8.9, 9.5], "r²SCAN+rVV10": [7.3, 8.2, 8.9], "optB88-vdW": [8.2, 9.0, 9.6], "RPBE": [9.7, 10.2, 10.6], "range": [2.4, 2.0, 1.7], "range_without_RPBE": [0.9, 0.8, 0.7]}}, "from_the_gas": {"about": "Of an ideal gas that is trapped at every collision, and then either leaves or takes this step, on 15 sites a nm².", "collisions_per_site_and_s_at_10_Pa": [4200.0, 3800.0, 3500.0], "log10_chance_per_collision": {"rev-vdW-DF2": [0.0, 0.0, 0.0], "r²SCAN+rVV10": [0.0, 0.0, 0.0], "optB88-vdW": [0.0, 0.0, 0.0], "RPBE": [-5.6, -5.8, -5.9], "range": [5.6, 5.8, 5.9], "range_without_RPBE": [0.0, 0.0, 0.0]}}}, "in_rev-vdW-DF2": {"apart": {"Rh(hfac)(CO)2*": "Rh to 1 Rh and 2 Si; C to 1 Rh (×3); O to 1 Rh; O to 2 Rh; C to 1 Si; O to 1 Si"}, "along_the_path": {"before": {"eV_against_the_top_on_the_structures_mesh": -0.22, "parting_Rh1–O6_Å": 2.43, "bonded": "Rh to 1 Rh and 1 Si; C to 3 Rh; O to 1 Rh; O to 2 Rh; C to 1 Rh (×2); C to 1 Si; O to 1 Si"}, "top": {"eV_against_the_top_on_the_structures_mesh": 0.0, "parting_Rh1–O6_Å": 3.15, "bonded": "Rh to 1 Rh and 1 Si; C to 3 Rh; O to 1 Rh; O to 2 Rh; C to 1 Rh (×2); C to 1 Si; O to 1 Si"}, "after": {"eV_against_the_top_on_the_structures_mesh": -0.81, "parting_Rh1–O6_Å": 4.35, "bonded": "Rh to 2 Rh and 2 Si; C to 3 Rh; O to 1 Rh; O to 2 Rh; C to 1 Rh (×2); C to 1 Si; O to 1 Si"}}, "at_the_top": {"bonds_to_the_slab_Å": {"Rh1–Si(l)": [2.19], "Rh1–Rh(s)": [2.76], "C4–Rh(s)": [2.01, 2.13, 2.26], "O5–Rh(s)": [2.29], "O6–Rh(s)": [2.15, 2.27], "C7–Rh(s)": [2.13], "C8–Rh(s)": [2.16], "C10–Si(l)": [2.0], "O11–Si(l)": [1.68]}, "own_bonds_Å": {"Rh1–C2": 1.89, "C2–O3": 1.15, "Rh1–C4": 2.1, "C4–O5": 1.25, "O6–C7": 1.38, "C7–C8": 1.51, "C8–C10": 1.54, "C10–O11": 1.43, "C10–C12": 1.53, "C12–F13": 1.35, "C12–F14": 1.35, "C12–F15": 1.36, "C7–C16": 1.54, "C16–F17": 1.35, "C16–F18": 1.36, "C16–F19": 1.35}, "bader_charge_e": -2.89, "bader_charges_e": {"Rh1": -0.17, "C2": 0.97, "O3": -1.09, "C4": 0.48, "O5": -1.04, "O6": -0.94, "C7": 0.49, "C8": -0.09, "C10": -0.0, "O11": -1.28, "C12": 1.75, "F13": -0.62, "F14": -0.63, "F15": -0.63, "C16": 1.74, "F17": -0.61, "F18": -0.64, "F19": -0.64}, "work_function_eV": {"the_layer_alone": 5.2, "with_it": 5.68}, "wavenumbers_cm-1": "79i 23 50 51 54 57 66 71 101 107 128 156 165 173 190 211 223 234 266 287 297 310 317 356 371 409 423 431 443 478 480 495 510 533 556 586 627 678 688 745 769 825 909 937 969 1050 1059 1081 1088 1109 1128 1162 1193 1300 1410 2010 2999", "structure_Å": "Rh1 0.00 0.00 1.90; C2 -1.07 -0.31 3.42; O3 -1.77 -0.58 4.29; C4 1.61 -0.93 0.91; O5 2.31 -0.87 1.94; O6 1.07 2.89 1.26; C7 1.20 4.21 1.62; C8 -0.01 5.11 1.51; H9 0.19 6.06 2.02; C10 -1.42 4.61 1.87; O11 -1.54 3.19 1.85; C12 -1.89 5.10 3.24; F13 -1.13 4.65 4.26; F14 -3.17 4.71 3.47; F15 -1.86 6.46 3.27; C16 2.02 4.32 2.92; F17 1.43 3.63 3.92; F18 3.27 3.81 2.79; F19 2.15 5.61 3.33; Rh(s) 0.98 0.37 -0.66; Si(l) -1.65 -0.10 0.46; Rh(s) 1.42 -2.29 -0.57; Rh(s) 3.66 -0.38 0.15; Rh(s) 0.46 3.06 -0.80; Rh(s) 2.85 2.25 -0.01; Rh(s) 2.33 4.89 -0.05; Rh(s) -0.13 5.71 -0.56; Si(l) -2.61 5.30 0.41; Si(l) -2.19 2.58 0.43"}}, "notes": ["Rh(hfac)(CO)2* is bound differently on the clean face (Rh to 5 Rh; C to 1 Rh (×4); O to 1 Rh), so the two faces' values are of unlike states."], "run_times": ["a search for a fragment's layers with the learned potential PET-MAD (162 atoms): 6,352 s on 16 vCPUs (Intel Xeon).", "anneals by molecular dynamics, and relaxations with a learned potential, and not DFT (128 atoms): 90 s on one shared H100.", "relaxations with a learned potential, and not DFT (128 atoms): 1 s on one shared H100.", "rev-vdW-DF2 relaxation of a slab in our DFT code, 4 runs (128 atoms): 144 to 336 s each on 16 vCPUs (AMD EPYC, Intel Xeon).", "rev-vdW-DF2 single point on a slab in our DFT code, with a search for lower electronic states, 3 runs (128 to 147 atoms): 179 to 821 s each on 16 vCPUs (AMD EPYC, Intel Xeon).", "a search for a fragment's poses with the learned potential PET-MAD (147 atoms): 3,642 s on 16 vCPUs (AMD EPYC).", "a search for a step's saddles with the learned potential PET-MAD (147 atoms): 2,366 s on 16 vCPUs (AMD EPYC).", "rev-vdW-DF2 search for a saddle and its ends in our DFT code, with the learned potential PET-MAD choosing the steps, 2 runs (147 atoms): 2,560 to 4,266 s each on 16 vCPUs (AMD EPYC, Intel Xeon).", "r²SCAN+rVV10 single point on a slab in our DFT code, with a search for lower electronic states, 2 runs (128 to 147 atoms): 485 to 509 s each on 16 vCPUs (AMD EPYC, Intel Xeon).", "optB88-vdW single point on a slab in our DFT code, with a search for lower electronic states, 2 runs (128 to 147 atoms): 111 to 192 s each on 16 vCPUs (Intel Xeon).", "RPBE single point on a slab in our DFT code, with a search for lower electronic states, 2 runs (128 to 147 atoms): 79 to 92 s each on 16 vCPUs (AMD EPYC).", "rev-vdW-DF2 force constants of an adsorbate by finite differences in our DFT code, 4 runs (147 atoms): 2,036 to 4,087 s each on 16 vCPUs (AMD EPYC, Intel Xeon)."]}